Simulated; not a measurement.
{"formula": "BaRh2Si2", "space_group": "I4/mmm", "property": "relaxed structure and formation energy", "method": {"name": "r²SCAN", "program": "dft", "known_error": "On alloys and other crystals with few anions or none in our tests, it missed measured formation enthalpies by 0.05 eV per atom and volumes by 1.5% on average. Its competing phases and elements may have used any of our builds. Put on one zero, their energies agreed within 0.13 meV per atom in nine of ten, but about one magnetic run in fifty ended in another state."}, "notes": ["A learned potential took the relaxation's first steps, and DFT finished it. No distortion of lower symmetry was looked for, except any that an order of spins or orbitals brings, so the crystal may be unstable against one.", "The hull is built from a list of measured and predicted phases of these elements, in the same method. Most of those were relaxed by a learned potential and then loosely by DFT, which in a few left the potential's cell as it was.", "In our tests the cohesive energies of 22 transition metals missed by 0.4 eV per atom on average, and a compound carries its elements' errors in proportion.", "The states at the Fermi level are averaged over about 0.1 eV.", "The formation energy is relative to bcc Ba, fcc Rh and diamond Si."], "values": {"formation_energy_eV_per_atom": -0.939, "energy_above_hull_meV_per_atom": 20, "cohesive_energy_eV_per_atom": 5.39, "band_gap_eV": 0.0, "states_at_fermi_level_per_eV_per_atom": 0.23, "unenhanced_sommerfeld_coefficient_mJ_per_K2_per_mol_of_atoms": 0.54, "density_g_per_cm3": 6.43, "volume_Å3_per_atom": 20.62, "magnetic_order": "none", "dimensions_of_bonding": 3, "is_polar": false, "nearest_neighbours_Å": {"Rh–Si": 2.35, "Ba–Si": 3.47}, "neighbours": {"Ba": "8 Si at 3.47 Å, 8 Rh at 3.68 Å and 4 Ba at 4.11 Å", "Rh": "4 Si at 2.35 Å, 4 Rh at 2.90 Å and 4 Ba at 3.68 Å", "Si": "4 Rh at 2.35 Å and 4 Ba at 3.47 Å"}, "shortest_distances_of_other_pairs_Å": {"Si–Si": 3.71}, "lowest_mixture_of_other_formulas": [{"formula": "BaRhSi", "space_group": "P4/nmm", "share_of_atoms": 0.6, "formation_energy_eV_per_atom": -0.849, "structure_is_from": "OQMD"}, {"formula": "RhSi", "space_group": "Pnma", "share_of_atoms": 0.4, "formation_energy_eV_per_atom": -0.846, "structure_is_from": "the Materials Project"}], "energy_above_that_mixture_meV_per_atom": -91}, "structure": {"cell": {"a": 4.105, "c": 12.236}, "sites": [["Ba", "2a", 0, 0, 0], ["Rh", "4d", 0, 0.5, 0.25], ["Si", "4e", 0, 0, 0.3443]], "relaxed_in": "r²SCAN", "before_relaxation": {"source": "a calculated one from the Open Quantum Materials Database", "space_group": "I4/mmm", "cell": {"a": 4.139, "c": 12.089}, "sites": [["Ba", "2a", 0, 0, 0], ["Rh", "4d", 0, 0.5, 0.25], ["Si", "4e", 0, 0, 0.3472]]}}, "notes_on_the_results": {"notes": ["The crystal lies 20 meV per atom above another structure of this formula, one from the Materials Project in space group P2_1/c. That structure has a formation energy of −0.959 eV per atom and 20.4 Å³ per atom, and is listed with 20 atoms in its primitive cell. On its own mesh of k-points, that structure's gap is zero in r²SCAN. The Materials Project or the COD lists a sample in that space group.", "The relaxed crystal is itself among the listed phases, one built by analogy with a form of BaRh₂Ge₂.", "No lower state came from starting with parallel spins.", "Its electrons could fill whole bands, but these overlap the next by at least 1.54 eV."]}, "run_times": {"relaxation_and_ground_state": ["The learned potential PET-MAD, first guess at the structure, which DFT may not use (5 atoms): 12 s on 4 vCPUs (AMD EPYC).", "r²SCAN single point, 5 runs (5 atoms): from 6 s (100 k-points, spin-polarised) to 11 s (288 k-points, spin-polarised, light settings) on 4 vCPUs (Intel Xeon), summing to 43 s.", "r²SCAN relaxation (5 atoms, 400 k-points, 5 steps): 8 s on 4 vCPUs (Intel Xeon).", "r²SCAN single point with band energies (5 atoms, 512 k-points, bands at 187 k-points): 16 s on 4 vCPUs (Intel Xeon).", "Together these used 5.3 vCPU-minutes."]}}